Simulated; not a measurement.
{"reaction": "[TaF₂(OH)₃(H₂O)] + HF ⇌ [TaF₃(OH)₂(H₂O)] + H₂O", "what": "Exchange of hydroxide, oxide or water for HF, to give Ta(V) with 3 × fluoride, at a net charge of 0", "ligand": {"name": "fluoride", "as_a_neutral_molecule": "HF", "SMILES_without_its_movable_protons,_and_with_its_donors_numbered": "[F-:1]"}, "about": "An equilibrium in water at 25 °C and infinite dilution, of the sort that decides what wet etches, cleans and polishes dissolve and keep in solution. A complex here has one central atom, and is given in its lowest form found, with whatever number of bound waters that has. Ions and ligands are crossed to fill series, so many of these species would really precipitate, polymerise or react further, or form too slowly to be seen, and none of that is considered.", "series": ["Exchange of hydroxide, oxide or water for HF, to give M(V) with 3 × fluoride, at a net charge of 0", "Exchange of hydroxide, oxide or water for L, with a charge of 0, to give Ta(V) with 3 × L, at a net charge of 0", "Exchange of hydroxide, oxide or water for HF, to give Ta(V) with n × fluoride, at a net charge of 0", "Exchange of hydroxide, oxide or water for HF, to give Ta(V) with 3 × fluoride, at a net charge of q"], "method": {"solvent": "There are two models of the water, both inside a continuum. The fuller one gives each solute 12 explicit outer waters, beyond any that are bound to its centre. The other has no outer waters. The continuum has no hydrogen bonds, and hydrates small or highly charged ions too weakly, so without outer waters a reaction that neutralises charge is often too favourable by many powers of ten.", "structures": "The learned potential OrbMol-v2, with a cheap continuum and corrections from DFT, searched the number of bound waters, the donors, the protons' places, the shape and the conformation. The lowest forms were then relaxed in B3LYP-D4 by PySCF, in C-PCM water with SMD's radii, with def2-SVP on H to F, def2-TZVP on heavier atoms (less the main groups' f functions), and diffuse functions on N, chalcogens and halogens. They were ranked by their free energy in ωB97M-V, the main method, less 8 kJ/mol for each bound water, which is our estimate of its gain from outer waters. The lowest was given outer waters, as were any close second and any likely form with one or two more bound waters, which may last only among outer ones. The lowest of those was then taken, by that method and the potential's vibrations, or by DFT's own where those were in doubt. It's used in every method. The model with no outer waters uses the form from which that cluster was begun, which needn't be its own lowest. Except under its clusters, a species is described below as it is with no outer waters.", "outer_waters": "The learned potential searched about 250 arrangements of the outer waters on that form, and B3LYP-D4 relaxed the whole of the likeliest cluster in which the solute keeps its protons and ligands. Its vibrations are from one-sided differences of DFT's forces, less the potential's estimate of their anharmonic error. A solute X has the chemical potential of X(H₂O)₁₂, less that of (H₂O)₁₂ at a twelfth of the liquid's concentration. One minimum so stands for the liquid's many arrangements. Bound waters may come off as it relaxes, which leaves more than 12 outer ones, and those further ones are subtracted at water's own chemical potential. The solute's conformation isn't searched again among the waters, so it may keep an inner hydrogen bond that they would really open. A free ligand, or an ion with only water's ligands, usually has the mean of two or three independent searches. Any CCSD(T) value with outer waters is ωB97M-V's, plus what CCSD(T) changes in the reaction without them, in which each proton is for this counted as H₃O⁺ less H₂O. There is none if a species has another form among the waters.", "free_energies": "All methods share the terms for nuclear motion: a rigid rotor with B3LYP-D4's unscaled harmonic vibrations, from differences of its forces, with Grimme's free-rotor entropy for modes under about 100 cm⁻¹. Small imaginary wavenumbers, which waters' nearly free turns often give, count as real. The terms include the spin's multiplicity and the symmetry number, which for a complex and its clusters is that of its donors on the nearest ideal polyhedron, halved if it's chiral and its ligand isn't. A linear complex has the whole molecule's, if that is larger. Other forms, conformers and orbital degeneracy aren't counted. Solutes are at 1 mol/L, and water is the pure liquid.", "stand_ins": "So it searched again, with a closed-shell element standing in for the centre, for the outer waters of [TaF₂(OH)₃(H₂O)], and for the outer waters of [TaF₃(OH)₂(H₂O)]. DFT relaxed both results with the real element, and the second was taken if it was clearly lower or a new form.", "energies": "Final energies are single points by PySCF, in the def2-TZVPD basis with density fitting, in SMD's continuum of water at 25 °C, with SMD18's radii for Br and I and at least 2 Å for each metal. Elements past Kr have def2's scalar-relativistic core potentials, and there is no other relativity, no spin–orbit coupling and no counterpoise correction. The second continuum is C-PCM, with 1.2 times the van der Waals radii (1.32 Å for H, and at least 2.4 Å for metals) and no surface tensions. The values in a vacuum are on the same structures. There most ions with two or more negative charges don't bind their last electrons, which only the basis holds in. CCSD(T) is a composite estimate of its basis limit in a vacuum, with ωB97M-V's solvation energy added: Hartree–Fock in quadruple zeta, MP2's correlation extrapolated from triple and quadruple zeta (both by PySCF), and Psi4's DLPNO-CCSD(T) less its local MP2 in triple zeta, with its normal cut-offs, but for a tight one on pairs and looser ones on triples. The bases are jun-cc-pV(n+d)Z for H, B to F and Al to Cl, cc-pwCVnZ for the d block, and aug-cc-pwCVnZ less its highest diffuse shell for the heavier p block, with core potentials from Cu on. The d block's outer cores and the heavier p block's d shells are correlated, and other cores are frozen. On 14 small reactions of ours, the local approximation was 0.014 eV (0.6% of their mean size) from canonical CCSD(T) on average, and at most 0.04 eV (3%), and bound every complex a little too weakly. The local approximation can err more for a metal's oxo ions than for other species. On seven such reactions it was within 0.04 eV of canonical CCSD(T) for four, and off by 1.0, 2.2 and 2.3 powers of ten for the rest, the last being for HMnO₄'s pKa with no outer waters, which it puts at −2.0 against the canonical −4.3 (about 50% off).", "water": "With outer waters, a water molecule's chemical potential is the step from (H₂O)₁₂ to (H₂O)₁₃, by the means of about 16 searches of each. Without them, it's that of one molecule in the continuum, at 55.34 mol/L.", "properties": "Charges, spins and Wiberg's bond orders are of ωB97M-V's orbitals in SMD, in intrinsic atomic orbitals that are built on the free atoms' Hartree–Fock orbitals. The frontier levels are that calculation's too, where the lowest empty one is often a diffuse state, and the dipole is about the centre of mass.", "tests": "Of 464 species that were searched again with twice the starts, 13 came out over 14 kJ/mol lower with outer waters, which is 2.5 powers of ten in a constant, and 13 as much higher. The largest fall was 25 kJ/mol. Of 925 searches of outer waters on ions that had several, 1 ended over 25 kJ/mol above their middle one, or the lower of two. Such a stray is left out, but wouldn't be noticed in a complex with a ligand, which nearly always has only one. In 189 reactions with no outer waters, ωB97M-V/def2-QZVPPD was 2.9 kJ/mol from the main method on average (4.2% of their free energies' mean size). In 189 reactions with no outer waters, ωB97M-V by Psi4 was 0.9 kJ/mol from the main method on average (1.3% of their free energies' mean size).", "runs": "The runs below include those on rival forms, whose warnings needn't apply to the forms that are used."}, "results": [{"model": "with 12 outer waters", "equation": "[TaF₂(OH)₃(H₂O)] + HF ⇌ [TaF₃(OH)₂(H₂O)] + H₂O", "known_error": "We found too few measured constants of this sort to check it. As a rough guide, this is the check of our binding constants. Against 553 binding constants that were measured, or follow from measured constants, ωB97M-V's values with 12 outer waters were 2.5 powers of ten off on average (50% of their mean size), with a mean error of +1.8.", "scatter": "Independent searches of one solute's outer waters scatter by about 6 kJ/mol, which here is a standard deviation of about 1.5 in the value.", "log₁₀ K of exchange": {"ωB97M-V": 3.7, "PBE0-D3(BJ)": 4.1, "r²SCAN-D4": 2.9, "CCSD(T)": 3.3}, "agreement": "The 4 methods agree in sign, and span 1.2, or 32% of ωB97M-V's value. They share the structures and the model of the water, whose errors aren't in that spread."}, {"model": "with no outer waters", "equation": "[TaF₂(OH)₃(H₂O)] + HF ⇌ [TaF₃(OH)₂(H₂O)] + H₂O", "known_error": "We found too few measured constants of this sort to check it. As a rough guide, this is the check of our binding constants. Against 553 binding constants that were measured, or follow from measured constants, ωB97M-V's values with no outer waters were 9.3 powers of ten off on average (185% of their mean size), with a mean error of +9.3.", "log₁₀ K of exchange": {"ωB97M-V": 6.0, "PBE0-D3(BJ)": 5.8, "r²SCAN-D4": 6.5, "LC-ωPBE-D3(BJ)": 6.4, "CCSD(T)": 5.7}, "agreement": "The 5 methods agree in sign, and span 0.8, or 13% of ωB97M-V's value. They share the structures and the model of the water, whose errors aren't in that spread.", "in_another_continuum": {"ωB97M-V in C-PCM": 5.3}}], "free_energy's_parts_kJ_per_mol": {"ωB97M-V energy in a vacuum": -42.8, "ωB97M-V SMD solvation": -6.1, "B3LYP-D4 nuclear motion, with spin and symmetry": 14.5, "total with no outer waters": -34.4, "ωB97M-V change to the model with outer waters": 13.5, "total with 12 outer waters": -20.9}, "species": [{"species": "[TaF₂(OH)₃(H₂O)]", "spin": "singlet", "coordination_number": 6, "shape": "distorted octahedral", "opposite_each_other": ["F and OH", "F and OH", "H₂O and OH"], "bonds_to_the_centre": [{"donor": "F", "B3LYP-D4_lengths_Å": [1.953, 1.964], "ωB97M-V_bond_orders": [0.64, 0.62]}, {"donor": "OH", "B3LYP-D4_lengths_Å": [1.879, 1.918, 1.946], "ωB97M-V_bond_orders": [1.04, 0.94, 0.86]}, {"donor": "H₂O", "B3LYP-D4_lengths_Å": [2.281], "ωB97M-V_bond_orders": [0.29]}], "ωB97M-V_charges_e": {"Ta": 2.07, "F, on average": -0.57, "OH, on average": -0.37, "H₂O": 0.19}, "most_positive_proton": {"on": "O", "ωB97M-V_charge_e": 0.444, "B3LYP-D4_bond_length_Å": 0.972}, "ωB97M-V_levels_eV": {"highest filled": -11.391, "lowest empty": 0.693}, "ωB97M-V_dipole_D": 11.31, "ωB97M-V_SMD_solvation_energy_kJ_per_mol": -128.2, "CCSD_T1_diagnostic": 0.0176, "B3LYP-D4_zero_point_energy_kJ_per_mol": 172.2, "symmetry_number": 1, "searched": {"relaxations by the learned potential": 264, "constitutions ranked by DFT": 19, "forms that DFT began to relax": 7}, "its_clusters_with_outer_waters": [{"hydrogen_bonds_given_to_the_outer_waters": 5, "hydrogen_bonds_taken_from_them": 3, "ωB97M-V_charge_on_them_e": 0.25, "B3LYP-D4_bonds_to_the_centre_Å": {"F": [1.96, 1.968], "OH": [1.921, 1.937, 1.946], "H₂O": [2.192]}, "ωB97M-V_chemical_potential_less_that_with_no_outer_waters_kJ_per_mol": -12.1}]}, {"species": "HF", "spin": "singlet", "most_positive_proton": {"on": "F", "ωB97M-V_charge_e": 0.511, "B3LYP-D4_bond_length_Å": 0.936}, "ωB97M-V_most_negative_donor's_charge_e": -0.51, "ωB97M-V_levels_eV": {"highest filled": -14.327, "lowest empty": 2.126}, "ωB97M-V_dipole_D": 2.17, "ωB97M-V_SMD_solvation_energy_kJ_per_mol": -17.9, "CCSD_T1_diagnostic": 0.01, "B3LYP-D4_zero_point_energy_kJ_per_mol": 23.4, "symmetry_number": 1, "searched": {"relaxations by the learned potential": 88, "constitutions ranked by DFT": 1, "forms that DFT began to relax": 1}, "its_clusters_with_outer_waters": [{"hydrogen_bonds_given_to_the_outer_waters": 1, "hydrogen_bonds_taken_from_them": 2, "ωB97M-V_charge_on_them_e": 0.17, "ωB97M-V_chemical_potential_less_that_with_no_outer_waters_kJ_per_mol": -12.1}, {"hydrogen_bonds_given_to_the_outer_waters": 1, "hydrogen_bonds_taken_from_them": 1, "ωB97M-V_charge_on_them_e": 0.16, "ωB97M-V_chemical_potential_less_that_with_no_outer_waters_kJ_per_mol": -9.1}, {"hydrogen_bonds_given_to_the_outer_waters": 1, "hydrogen_bonds_taken_from_them": 2, "ωB97M-V_charge_on_them_e": 0.17, "ωB97M-V_chemical_potential_less_that_with_no_outer_waters_kJ_per_mol": -8.6}]}, {"species": "[TaF₃(OH)₂(H₂O)]", "spin": "singlet", "coordination_number": 6, "shape": "octahedral", "opposite_each_other": ["F and H₂O", "F and OH", "F and OH"], "bonds_to_the_centre": [{"donor": "F", "B3LYP-D4_lengths_Å": [1.912, 1.95, 1.955], "ωB97M-V_bond_orders": [0.74, 0.64, 0.64]}, {"donor": "OH", "B3LYP-D4_lengths_Å": [1.873, 1.928], "ωB97M-V_bond_orders": [1.06, 0.91]}, {"donor": "H₂O", "B3LYP-D4_lengths_Å": [2.214], "ωB97M-V_bond_orders": [0.35]}], "ωB97M-V_charges_e": {"Ta": 2.12, "F, on average": -0.55, "OH, on average": -0.35, "H₂O": 0.22}, "most_positive_proton": {"on": "O", "ωB97M-V_charge_e": 0.453, "B3LYP-D4_bond_length_Å": 0.973}, "ωB97M-V_levels_eV": {"highest filled": -11.774, "lowest empty": 0.682}, "ωB97M-V_dipole_D": 12.06, "ωB97M-V_SMD_solvation_energy_kJ_per_mol": -121.5, "CCSD_T1_diagnostic": 0.0178, "B3LYP-D4_zero_point_energy_kJ_per_mol": 146.2, "symmetry_number": 1, "searched": {"relaxations by the learned potential": 352, "constitutions ranked by DFT": 18, "forms that DFT began to relax": 10}, "other_forms": [{"form": "[TaOF₃(H₂O)₂]", "spin": "singlet", "shape": "octahedral", "donors": {"F": 3, "O": 1, "H₂O": 2}, "free_energy_above_it_with_no_outer_waters_kJ_per_mol": {"ωB97M-V": 3.4, "PBE0-D3(BJ)": 2.4, "r²SCAN-D4": 3.9, "LC-ωPBE-D3(BJ)": 6.6}}], "B3LYP-D4_harmonic_wavenumbers_cm⁻¹": "96 105 134 148 160 173 204 224 235 276 299 314 335 370 382 506 525 545 590 642 664 730 1578 3729 3803 3804 3876", "B3LYP-D4_atoms_Å": "Ta 0.000 0.000 0.000; F 0.486 -1.583 -0.957; F 1.820 0.687 0.199; F 0.344 -0.956 1.664; O -1.870 -0.325 0.340; O -0.313 1.762 1.303; O -0.288 1.033 -1.536; H -0.427 1.662 -2.253; H -1.217 2.103 1.416; H 0.281 2.530 1.232; H -2.597 0.121 -0.122", "forms_compared_with_outer_waters": {"about": "Each is from its own search, and as DFT left it. Their free energies are by ωB97M-V and the learned potential's vibrations, and are unsure by about 10 kJ/mol. ", "forms": [{"form": "[TaF₃(OH)₂(H₂O)]", "spin": "singlet", "shape": "octahedral", "donors": {"F": 3, "OH": 2, "H₂O": 1}, "free_energy_kJ_per_mol": 0}, {"form": "[TaOF₃(H₂O)₂]", "spin": "singlet", "shape": "octahedral", "donors": {"F": 3, "O": 1, "H₂O": 2}, "free_energy_kJ_per_mol": 0}, {"form": "[TaF₃(OH)₂(H₂O)₂]", "spin": "singlet", "shape": "capped octahedral", "donors": {"F": 3, "OH": 2, "H₂O": 2}, "free_energy_kJ_per_mol": 26}]}, "its_clusters_with_outer_waters": [{"hydrogen_bonds_given_to_the_outer_waters": 4, "hydrogen_bonds_taken_from_them": 3, "ωB97M-V_charge_on_them_e": 0.28, "B3LYP-D4_bonds_to_the_centre_Å": {"F": [1.932, 1.96, 1.997], "OH": [1.876, 1.936], "H₂O": [2.12]}, "ωB97M-V_chemical_potential_less_that_with_no_outer_waters_kJ_per_mol": -17.6}], "the_first_cluster's_B3LYP-D4_atoms_Å": "Ta 0.000 0.000 0.000; F -0.818 -1.737 -0.215; F 1.830 -0.699 0.035; F -0.048 -0.394 1.957; O -1.563 1.036 0.064; O 1.050 1.764 0.527; O 0.272 0.250 -1.900; H -0.409 0.629 -2.511; H 0.578 2.636 0.699; H 1.986 1.949 0.178; H -1.945 1.953 -0.126; O -0.258 3.978 1.036; H -1.077 3.936 0.473; H 0.169 4.828 0.852; O 2.812 0.857 -2.784; H 1.883 0.620 -2.545; H 2.738 1.413 -3.575; O -3.053 1.420 2.583; H -2.625 1.076 1.777; H -2.353 1.994 2.981; O -1.041 3.065 3.532; H -0.727 3.461 2.687; H -0.338 2.424 3.800; O -4.539 3.469 1.401; H -4.424 4.258 1.983; H -4.104 2.728 1.886; O -1.599 1.259 -3.621; H -2.327 0.617 -3.657; H -1.223 1.251 -4.516; O -2.478 3.431 -0.335; H -2.673 3.611 -1.289; H -3.311 3.536 0.198; O 3.414 2.152 -0.474; H 3.281 1.746 -1.372; H 3.603 3.089 -0.638; O -2.500 4.808 5.005; H -1.923 5.492 5.378; H -1.892 4.184 4.533; O -2.836 3.698 -3.011; H -2.328 4.423 -3.406; H -2.375 2.876 -3.296; O 0.779 1.089 4.104; H 0.562 0.519 3.336; H 1.706 1.341 3.974; O -4.188 5.688 3.032; H -3.728 6.385 2.540; H -3.557 5.424 3.749"}], "run_times": ["a search by a learned potential (OrbMol-v2, with a cheap continuum), with single points by B3LYP-D4 in C-PCM water in PySCF, 4 runs (2 to 15 atoms): 18 to 151 s each on 8 vCPUs (AMD EPYC).", "relaxation of the likeliest forms by B3LYP-D4 in C-PCM water, in PySCF, 3 runs (14 to 15 atoms): 82 to 312 s each on 8 vCPUs (AMD EPYC, Intel Xeon).", "a search by a learned potential (OrbMol-v2, with a cheap continuum), with single points and forces by B3LYP-D4 in C-PCM water in PySCF, 2 runs (14 to 15 atoms): 247 to 272 s each on 8 vCPUs (AMD EPYC).", "relaxation of the likeliest forms by B3LYP-D4 in C-PCM water, in PySCF, 3 runs (2 to 9 atoms): 16 to 67 s each on 4 vCPUs (AMD EPYC).", "vibrations by B3LYP-D4 in C-PCM water, in PySCF, 5 runs (2 to 12 atoms): 5 to 491 s each on 4 vCPUs (AMD EPYC).", "def2-TZVPD single points in PySCF, in four functionals in SMD water, and in ωB97M-V also in C-PCM and a vacuum, 11 runs (2 to 14 atoms): 9 to 417 s each on 4 vCPUs (AMD EPYC).", "a search for forms with more bound waters by a learned potential (OrbMol-v2, with a cheap continuum), with single points by B3LYP-D4 in C-PCM water in PySCF, 2 runs (14 to 15 atoms): 31 to 37 s each on 8 vCPUs (AMD EPYC).", "a search of outer waters by a learned potential (OrbMol-v2, with a cheap continuum), 7 runs (38 to 50 atoms): 374 to 1,175 s each on 32 vCPUs (AMD EPYC, Intel Xeon).", "relaxation with outer waters by B3LYP-D4 in C-PCM water, in PySCF, 11 runs (38 to 50 atoms): 313 to 1,307 s each on 16 vCPUs (AMD EPYC, Intel Xeon).", "a search of outer waters by a learned potential (OrbMol-v2, with a cheap continuum), with a closed-shell stand-in for the centre, 4 runs (47 to 50 atoms): 1,114 to 1,358 s each on 32 vCPUs (AMD EPYC).", "vibrations with outer waters by B3LYP-D4 in C-PCM water, in PySCF, 7 runs (38 to 48 atoms): 856 to 1,660 s each on 32 vCPUs (AMD EPYC, Intel Xeon).", "def2-TZVPD single points in PySCF, in three functionals in SMD water, 4 runs (47 to 50 atoms): 898 to 1,235 s each on 16 vCPUs (AMD EPYC, Intel Xeon).", "def2-TZVPD single points in PySCF, in three functionals in SMD water, 3 runs (38 atoms): 551 to 857 s each on 8 vCPUs (AMD EPYC, Intel Xeon)."]}